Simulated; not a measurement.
{"title": "As in place of N, by its depth in GaN(000-1)-2×2 with Ga adatoms", "sort": "surface segregation", "process": "epitaxy on GaN from the vapour, or its doping, pretreatment or contamination", "equation": "As (deep) + N (shallow) → As (shallow) + N (deep)", "surface": "GaN(000-1)-2×2 with Ga adatoms: the face that ends in N, with one adatom over a hollow and one rest atom in each 2×2 unit. It is clean.", "series": [{"series": "surface segregation, as the dopant changes (its sublattice: anion sites; crystal: GaN; face: (000-1)-2×2 with metal adatoms; cover: none)", "what_changes": "the dopant", "here": "As"}, {"series": "surface segregation, as the face changes (dopant: As; its sublattice: anion sites; crystal: GaN; cover: none)", "what_changes": "the face", "here": "(000-1)-2×2 with metal adatoms"}, {"series": "surface segregation, as the crystal changes (dopant: As; its sublattice: anion sites; face: (000-1)-2×2 with metal adatoms; cover: none)", "what_changes": "the crystal", "here": "GaN"}], "method": {"slab": "The slab has 10 atomic layers, and was built at the bulk's r²SCAN+rVV10 lattice constants. Its lowest two layers are held, as is the underside's ending of H on three dangling bonds in four and NH₃ on the fourth. The top's reconstruction and cover were chosen, and weren't tested against others. The dopant was relaxed from the lattice's sites. No other form, such as an interstitial, was searched for. For this record DFT relaxed all but the 45 held atoms of the slab's 144 (Ga₆₃AsN₆₂H₁₈), in a periodic cell of 11.01 by 11.01 Å at 120° (1.05 nm²) that is 27.5 Å high.", "dft": "Plane-wave PAW DFT in our DFT code, with a cutoff of 510 eV (around which the plane waves fade out), a 2×2 mesh of k-points shifted from Γ by 0.5 and 0.5 of a step, Gaussian smearing of 0.02 eV and a dipole correction. Structures were converged on r²SCAN+rVV10's own forces, to 0.03 eV/Å unless a doubt says otherwise, by our optimiser, in which a learned potential only chooses the next point. Each energy is then a single point with a search for lower electronic states, magnetic ones included. The values in HSE06-D3(BJ), rev-vdW-DF2 and RPBE are such single points on r²SCAN+rVV10's structures, and not those methods' own minima or saddles. RPBE has no dispersion term, so can put a state that dispersion binds, as it does a large adsorbed molecule, far too high.", "search": "Each slab was relaxed by DFT from the built lattice, with no search for rebuilt forms, so a lower form may exist."}, "known_errors": ["This sort of step missed our check against measurements. Against 6 measured segregation enthalpies on Si(001) and Ge(001), r²SCAN+rVV10 was off by 0.29 eV on average (53% of their mean size), and too low in 4. On the same structures the error was 0.30 eV (53%) in HSE06-D3(BJ), 0.26 eV (47%) in rev-vdW-DF2, 0.28 eV (51%) in RPBE. Of 9 differences over 0.3 eV between those cases, r²SCAN+rVV10 had the right sign in 8, and was off by 0.39 eV (72%) on average. The references are all one laboratory's, from growth that may not have reached equilibrium, and no compound was checked.", "On our structures, mostly of non-metals, VASP's single points repeated 133 of r²SCAN+rVV10's barriers to 0.008 eV on average (1% of their mean size), and 159 reaction energies to 0.012 eV (1%). A finer k-mesh moved such values by under 0.01 eV on average (under 1%), and by 0.17 eV at most.", "Segregation energies can depend more on the k-mesh than that average, where the dopant gives a carrier. A dopant can also give its carrier to the surface's own states, and its energy then needn't have levelled off by the deep reference's layer.", "Energies are electronic ones, extrapolated to no smearing, with no zero-point, thermal or entropy terms and no spin–orbit coupling. They hold for this slab and coverage, and the slab's size wasn't varied for this case."], "values": [{"quantity": "segregation energy to the top atomic layer (a site that bears an adatom)", "definition": "The neutral slab's energy with the As atom there, less that with it in the fifth atomic layer, so it's negative where the shallower site is favoured. There is one As atom to 105 Å² of the face, so neither state is the dilute bulk's. Where a layer has several such sites, the lowest counts.", "eV": {"r²SCAN+rVV10": -2.54, "HSE06-D3(BJ)": -2.47, "rev-vdW-DF2": -2.43, "RPBE": -2.51}, "agreement": "The slab's 3 methods with dispersion agree on the sign, and span 0.11 eV, or 4% of r²SCAN+rVV10's value. RPBE, without dispersion, has the same sign as r²SCAN+rVV10."}, {"quantity": "segregation energy to the top atomic layer (a threefold site)", "definition": "As for the value before, at this site.", "eV": {"r²SCAN+rVV10": -2.25, "HSE06-D3(BJ)": -2.16, "rev-vdW-DF2": -2.28, "RPBE": -2.29}, "agreement": "The slab's 3 methods with dispersion agree on the sign, and span 0.12 eV, or 5% of r²SCAN+rVV10's value. RPBE, without dispersion, has the same sign as r²SCAN+rVV10."}, {"quantity": "segregation energy to the third atomic layer", "definition": "As for the value before, at this site.", "eV": {"r²SCAN+rVV10": -1.61, "HSE06-D3(BJ)": -1.65, "rev-vdW-DF2": -1.61, "RPBE": -1.64}, "agreement": "The slab's 3 methods with dispersion agree on the sign, and span 0.04 eV, or 2% of r²SCAN+rVV10's value. RPBE, without dispersion, has the same sign as r²SCAN+rVV10."}], "states": {"about": "All of these are r²SCAN+rVV10's, unless a key names another method. An atom's number is its place in the cell, and a bonded neighbour is any atom within about 1.3 times the sum of the covalent radii, which at a saddle can be a mere contact. A slab's gap and edges are those of the whole thin slab at its k-points, surface states and underside included, so they aren't the material's own. Those points omit Γ, so they can overstate even the slab's gap, and serve only to compare states. The dipole is the whole cell's, and is positive where its positive end is on top.", "each": [{"state": "As in the top atomic layer (a site that bears an adatom)", "formula": "Ga₆₃AsN₆₂H₁₈", "forms_relaxed_by_dft": 1, "bonded_neighbours_Å": {"As5": "Ga143 2.35, Ga15 2.47, Ga18 2.51, Ga19 2.51"}, "bader_charges_e": {"As5": -0.85}, "gap_eV": {"r²SCAN+rVV10": 0.83, "HSE06-D3(BJ)": 1.43}, "band_edges_from_the_vacuum_eV": {"r²SCAN+rVV10": {"highest_filled": -4.73, "lowest_empty": -3.91}, "HSE06-D3(BJ)": {"highest_filled": -4.88, "lowest_empty": -3.45}}, "dipole_e_Å": -0.24, "positions_Å": "As5 1.79 3.09 20.28; Ga15 0.78 1.36 18.85; Ga18 3.76 3.11 18.73; Ga19 0.82 4.81 18.73; Ga143 2.96 5.13 20.41"}, {"state": "As in the top atomic layer (a threefold site)", "formula": "Ga₆₃AsN₆₂H₁₈", "forms_relaxed_by_dft": 1, "bonded_neighbours_Å": {"As4": "Ga16 2.36, Ga13 2.36, Ga18 2.36"}, "bader_charges_e": {"As4": -0.73}, "gap_eV": {"r²SCAN+rVV10": 0.91, "HSE06-D3(BJ)": 1.51}, "band_edges_from_the_vacuum_eV": {"r²SCAN+rVV10": {"highest_filled": -4.79, "lowest_empty": -3.87}, "HSE06-D3(BJ)": {"highest_filled": -4.92, "lowest_empty": -3.41}}, "dipole_e_Å": -0.26, "positions_Å": "As4 4.59 1.59 20.12; Ga13 3.70 0.06 18.56; Ga16 6.35 1.59 18.56; Ga18 3.70 3.12 18.56"}, {"state": "As in the third atomic layer", "formula": "Ga₆₃AsN₆₂H₁₈", "forms_relaxed_by_dft": 2, "bonded_neighbours_Å": {"As27": "Ga39 2.32, Ga37 2.32, Ga41 2.32, Ga15 2.41"}, "bader_charges_e": {"As27": -0.99}, "gap_eV": {"r²SCAN+rVV10": 1.16, "HSE06-D3(BJ)": 1.69}, "band_edges_from_the_vacuum_eV": {"r²SCAN+rVV10": {"highest_filled": -4.72, "lowest_empty": -3.56}, "HSE06-D3(BJ)": {"highest_filled": -4.77, "lowest_empty": -3.08}}, "dipole_e_Å": -0.15, "positions_Å": "Ga15 0.92 1.59 19.50; As27 0.92 1.59 17.10; Ga37 1.94 -0.18 15.99; Ga39 -1.12 1.59 15.99; Ga41 1.94 3.35 15.99"}, {"state": "As in the fifth atomic layer", "formula": "Ga₆₃AsN₆₂H₁₈", "forms_relaxed_by_dft": 2, "bonded_neighbours_Å": {"As53": "Ga63 2.25, Ga66 2.26, Ga67 2.26, Ga41 2.28"}, "bader_charges_e": {"As53": -1.01}, "gap_eV": {"r²SCAN+rVV10": 0.89, "HSE06-D3(BJ)": 1.4}, "band_edges_from_the_vacuum_eV": {"r²SCAN+rVV10": {"highest_filled": -4.68, "lowest_empty": -3.79}, "HSE06-D3(BJ)": {"highest_filled": -4.71, "lowest_empty": -3.31}}, "dipole_e_Å": -0.23, "positions_Å": "Ga41 1.82 3.16 16.49; As53 1.82 3.16 14.21; Ga63 0.78 1.36 13.36; Ga66 3.93 3.19 13.38; Ga67 0.80 4.99 13.38"}]}, "run_times": ["r²SCAN+rVV10 relaxation in our DFT code, with the learned potential PET-MAD choosing the steps, 6 runs (144 atoms): 140 to 357 s each on 16 vCPUs (AMD EPYC, Intel Xeon).", "r²SCAN+rVV10 single point in our DFT code, with a search for lower electronic states, 6 runs (144 atoms): 208 to 519 s each on 16 vCPUs (AMD EPYC, Intel Xeon, Intel Xeon 6975P-C).", "rev-vdW-DF2 single point in our DFT code, with a search for lower electronic states, 4 runs (144 atoms): 136 to 226 s each on 16 vCPUs (AMD EPYC).", "RPBE single point in our DFT code, with a search for lower electronic states, 4 runs (144 atoms): 129 to 227 s each on 16 vCPUs (AMD EPYC, Intel Xeon).", "HSE06-D3(BJ) single point in our DFT code, with a search for lower electronic states, 4 runs (144 atoms): 907 to 1,570 s each on 16 vCPUs (AMD EPYC, AMD EPYC 9755)."]}